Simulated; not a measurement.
{"formula": "LaNiRhGaSn", "space_group": "P4/nmm", "property": "electric field gradients and quadrupole couplings", "method": {"name": "r²SCAN", "program": "our DFT code", "known_error": "In our tests on 74 crystals, 83 quadrupole couplings of various elements lay typically 10% from the measured ones, and within 25% four times in five, though small ones can be far off."}, "notes": ["The gradients are for atoms at rest. Vzz is the tensor's principal value of largest size. A coupling is the size of eQVzz/h, for the isotope's tabulated quadrupole moment Q (Stone, IAEA, INDC(NDS)-0833, 2021).", "Spin–orbit coupling is left out, which can move the gradients at and beside Sn. In our tests it moved some heavy elements' by next to nothing, and Bi's in Bi₂Se₃ by over half.", "The gradient at Ni is less sure than the known error says. In our repeats of gradients over 0.3 × 10²¹ V/m² that passed our other checks, our DFT code's and VASP's sizes differed by over a quarter at 17 of 48 sites of Ni and 12 of 44 of Ir, against 4% of all others."], "caution": "Some of these results are doubtful; see the notes after them.", "values": {"sites": {"La": {"Vzz_1e21_V_per_m2": -1.85, "asymmetry": 0.0, "isotope": "139La", "quadrupole_coupling_size_MHz": 9.21, "highest_NQR_line_MHz": 1.97}, "Ni": {"Vzz_1e21_V_per_m2": -1.67, "asymmetry": 0.0, "isotope": "61Ni", "quadrupole_coupling_size_MHz": 6.54, "highest_NQR_line_MHz": 3.27}, "Rh": {"Vzz_1e21_V_per_m2": null}, "Ga": {"Vzz_1e21_V_per_m2": -1.25, "asymmetry": 0.0, "Vzz_axis": "along c", "isotope": "69Ga", "quadrupole_coupling_size_MHz": 5.19, "highest_NQR_line_MHz": 2.59}, "Sn": {"Vzz_1e21_V_per_m2": -4.3, "asymmetry": 0.0}}}, "structure": {"origin_choice": 2, "cell": {"a": 4.366, "c": 10.233}, "sites": [["La", "2c", 0.25, 0.25, 0.264], ["Ni", "2c", 0.25, 0.25, 0.6091], ["Rh", "2a", 0.75, 0.25, 0], ["Ga", "2b", 0.75, 0.25, 0.5], ["Sn", "2c", 0.25, 0.25, 0.8577]], "relaxed_in": "r²SCAN", "starting_structure": "a calculated one from the Open Quantum Materials Database"}, "ground_state": {"method": "r²SCAN", "program": "our DFT code", "energy_above_hull_meV_per_atom": 41, "magnetic_order": "none"}, "notes_on_the_results": {"notes": ["In 10²¹ V/m², Vzz comes out as −0.05 (asymmetry 0.00) at Rh. That isn't given as a value, since it changes much with the k-points.", "By Löwdin's projections, Ga's p orbital along the axis of Vzz holds 0.84 electrons, and the two across it 0.77 each on average. These counts move charge from anions to cations, so they compare only between sites with like neighbours, and to about 0.03 electron. In our tests an imbalance of under 0.2 electron followed the gradient poorly.", "At La, Ni and Sn, a coarser mesh of k-points may change the gradient by up to a quarter, or by 0.04 × 10²¹ V/m² where it is small."]}, "run_times": {"this_property": ["Our DFT code, r²SCAN single point with electric field gradients (10 atoms, 2,028 k-points): 26 s on 16 vCPUs (AMD EPYC).", "Our DFT code, r²SCAN single point with electric field gradients (10 atoms, 968 k-points): 60 s on 4 vCPUs (AMD EPYC).", "Our DFT code, r²SCAN single point (10 atoms, 432 k-points): 35 s on 4 vCPUs (AMD EPYC).", "Together these used 13 vCPU-minutes."]}}